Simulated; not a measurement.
{"formula": "RbK(O2)3", "space_group": "C2/m", "property": "effective masses", "method": {"name": "r²SCAN without spin–orbit coupling or phonons, as the bare bands' conductivity masses, averaged over each edge's carriers at 300 K", "program": "The DFT code and BoltzTraP2 26.3.1"}, "notes": ["A carrier's mass is the harmonic mean over directions.", "The distance to the next band is the least at one k-point, among the states within 0.1 eV of the edge.", "The moments are held in their order, which a real crystal may have lost at 300 K. Another order, even of nearly the same energy, can halve or double a heavy mass.", "Values are capped at 50 mₑ. A heavier mass is only rough, and the interpolation's noise can make it far too light.", "The remaining notes are on the crystal's structure and ground state.", "Where the moments lie on non-metals, the gap in r²SCAN can be far narrower than a hybrid functional's.", "r²SCAN can choose the wrong magnetic order, or give one to a crystal that really has none."], "caution": "Some of these results are doubtful; see the notes after them.", "values": {"electron_mass_mₑ": 7.6, "electron_masses_by_direction_mₑ": {"along b": 4.6, "along c": 6.1, "normal to the bc plane": "over 50"}, "electron_density_of_states_mass_mₑ": 10, "effective_density_of_conduction_states_at_300_K_per_cm3": 8.4e+20, "distance_to_the_next_conduction_band_of_its_spin_eV": 0.25, "hole_mass_mₑ": 3.9, "hole_masses_by_direction_mₑ": {"along b": 1.4, "along c": 32, "normal to the bc plane": "over 50"}, "hole_density_of_states_mass_mₑ": 9.6, "effective_density_of_valence_states_at_300_K_per_cm3": 7.5e+20, "distance_to_the_next_valence_band_of_its_spin_eV": 0.51}, "structure": {"cell": {"a": 7.988, "b": 5.49, "c": 6.55, "beta": 94.47}, "sites": [["Rb", "2a", 0, 0, 0], ["K", "2d", 0, 0.5, 0.5], ["O", "4i", 0.1571, 0, 0.4127], ["O", "4i", 0.1649, 0, 0.6071], ["O", "4i", 0.4565, 0, 0.0814]], "relaxed_in": "r²SCAN", "starting_structure": "a calculated one from the Alexandria database"}, "ground_state": {"method": "r²SCAN", "program": "dft", "energy_above_hull_meV_per_atom": 0, "magnetic_order": "antiferromagnetic"}, "notes_on_the_results": {"notes": ["Electrons: 4.63 mₑ along b, 6.10 along c and 63 normal to the bc plane, with a harmonic mean of 7.58. Their density-of-states mass, with all bands and valleys, is 10.4 mₑ. At the edge's own wavevector, the next band of its spin lies 0.36 eV higher. Among the states within 0.1 eV of the edge, that vertical distance falls to about 0.25 eV.", "Holes: 1.37 mₑ along b, 31.9 along c and 9800 normal to the bc plane, with a harmonic mean of 3.94. Their density-of-states mass, with all bands and valleys, is 9.61 mₑ. At the edge's own wavevector, the next band of its spin lies 0.73 eV lower. Among the states within 0.1 eV of the edge, that vertical distance falls to about 0.51 eV.", "The gap of these bands, 0.26 eV, is well under HSE06's, 1.37, so their edges may be other states than the real ones, or have other shapes.", "The magnetic cell is twice as large as the crystal's primitive cell. That folds the bands, so the next band can be the same one, brought from another wavevector."], "on_the_method": {"known_error": "We have no test on magnets or on bands as narrow as its electrons' and holes', whose masses depend strongly on the functional, and whose real carriers often hop as small polarons."}}, "run_times": {"this_property": ["r²SCAN single point with band energies, 6 runs (16 atoms, 144 k-points, spin-polarised): from 10 s (bands at 254 k-points) to 60 s (bands at 320 k-points) on 16 vCPUs, summing to 2.8 min.", "BoltzTraP2, band interpolation and Boltzmann transport (16 atoms, 8 bands, 568 irreducible k-points): 7 s on 4 vCPUs (Intel Xeon).", "Together these used 46 vCPU-minutes."]}}